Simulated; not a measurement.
{"formula": "Ag3Mg2PtO6", "space_group": "C2/m", "property": "relaxed structure and formation energy", "method": {"name": "r²SCAN", "program": "our DFT code", "known_error": "On oxides and halides in our tests, it missed measured formation enthalpies by 0.07 eV per atom and volumes by 1% on average. Its competing phases and elements may have used any of our builds. Put on one zero, their energies agreed within 0.13 meV per atom in nine of ten, but about one magnetic run in fifty ended in another state."}, "notes": ["A learned potential took the relaxation's first steps, and DFT finished it. No distortion of lower symmetry was looked for, except any that an order of spins or orbitals brings, so the crystal may be unstable against one.", "The values with spin–orbit coupling rest on a further run, with no atom moved. All the others leave it out. In our tests on six compounds, our DFT code and VASP differed by 0.01 eV per atom on average in the coupling's effect on the formation energy.", "The hull is built from a list of measured and predicted phases of these elements, in the same method. Most of those were relaxed by a learned potential and then loosely by DFT, which in a few left the potential's cell as it was.", "In our tests the cohesive energies of 22 transition metals missed by 0.4 eV per atom on average, and a compound carries its elements' errors in proportion.", "The states at the Fermi level are averaged over about 0.1 eV.", "A label such as Ag1 counts that element's sites, in the structure's order.", "The formation energy is relative to fcc Ag, hcp Mg, fcc Pt and O₂ molecules.", "Our list of phases has no other structure of this formula, so none was compared."], "structure": {"cell": {"a": 5.306, "b": 9.19, "c": 6.4, "beta": 106.11}, "sites": [["Ag", "2a", 0, 0, 0], ["Ag", "4g", 0, 0.3405, 0], ["Mg", "4h", 0, 0.1666, 0.5], ["Pt", "2d", 0, 0.5, 0.5], ["O", "4i", 0.1204, 0, 0.3328], ["O", "8j", 0.1055, 0.3377, 0.3329]], "relaxed_in": "r²SCAN", "before_relaxation": {"source": "a guess, made by putting other elements into another crystal's structure, and relaxing or resizing it with learned potentials", "space_group": "C2/m", "cell": {"a": 5.341, "b": 9.196, "c": 6.408, "beta": 105.98}, "sites": [["Ag", "2a", 0, 0, 0], ["Ag", "4g", 0, 0.3413, 0], ["Mg", "4h", 0, 0.1666, 0.5], ["Pt", "2d", 0, 0.5, 0.5], ["O", "4i", 0.1254, 0, 0.3336], ["O", "8j", 0.1058, 0.3393, 0.3339]]}}, "values": {"formation_energy_eV_per_atom": -1.286, "energy_above_hull_meV_per_atom": 0, "cohesive_energy_eV_per_atom": 4.18, "band_gap_eV": 0.0, "states_at_fermi_level_per_eV_per_atom": 0.58, "unenhanced_sommerfeld_coefficient_mJ_per_K2_per_mol_of_atoms": 1.38, "density_g_per_cm3": 7.35, "volume_Å3_per_atom": 12.49, "magnetic_order": "none", "formation_energy_with_spin_orbit_eV_per_atom": -1.297, "band_gap_with_spin_orbit_eV": 0.0, "states_at_fermi_level_with_spin_orbit_per_eV_per_atom": 0.54, "dimensions_of_bonding": 3, "is_polar": false, "nearest_neighbours_Å": {"Pt–O": 2.0, "Ag–O": 2.05, "Mg–O": 2.07}, "neighbours": {"Ag1": "2 O at 2.05 Å (180° apart) and 6 Ag (4 at 3.03 and 2 at 3.13 Å)", "Ag2": "2 O at 2.05 Å (179° apart) and 6 Ag (1 at 2.93, 2 at 3.03 and 3 at 3.13 Å)", "Mg": "6 O at 2.07 Å [MgO₆ octahedron, angles 81 to 98°]", "Pt": "6 O at 2.00 Å [PtO₆ octahedron, angles 84 to 96°]", "O1": "1 Pt at 2.00 Å, 1 Ag at 2.05 Å and 2 Mg at 2.07 Å", "O2": "1 Pt at 2.00 Å, 1 Ag at 2.05 Å and 2 Mg at 2.07 Å"}, "shortest_distances_of_other_pairs_Å": {"Mg–Mg": 3.06, "Mg–Pt": 3.06, "Ag–Pt": 3.52, "Ag–Mg": 3.55}, "lowest_mixture_of_other_formulas": [{"formula": "Mg2PtO4", "space_group": "C2", "share_of_atoms": 0.583, "formation_energy_eV_per_atom": -2.009, "structure_is_by_analogy": true}, {"formula": "Ag2O", "space_group": "Pn-3m", "share_of_atoms": 0.25, "formation_energy_eV_per_atom": -0.148, "structure_is_from": "the Materials Project"}, {"formula": "AgO", "space_group": "P2_1/c", "share_of_atoms": 0.167, "formation_energy_eV_per_atom": -0.156, "structure_is_from": "the Materials Project"}], "energy_above_that_mixture_meV_per_atom": -51}, "notes_on_the_results": {"notes": ["Through its 6 O, Mg shares edges with 3 Mg and 3 Pt. Through its 6 O, Pt shares edges with 6 Mg. That count leaves out Ag.", "The relaxed crystal is itself among the listed phases, one built by analogy with a form of Na₃Mg₂PtO₆.", "Weak moments appear on a coarse mesh of k-points, but not on the finest.", "Its Fermi level lies about 0.3 eV below a gap of about 2.1 eV, with 1 hole between them for every 12 atoms."]}, "run_times": {"relaxation_and_ground_state": ["The learned potential PET-MAD, first guess at the structure, which DFT may not use (12 atoms): 11 s on 4 vCPUs (AMD EPYC).", "Our DFT code, r²SCAN single point, 12 runs (12 atoms): from 13 s to 34 s (both of those: 135 k-points, spin-polarised, light settings) on 4 vCPUs (AMD EPYC), summing to 4.4 min.", "Our DFT code, r²SCAN single point, 3 runs (spin-polarised): from 15 s (24 atoms, 64 k-points, light settings) to 33 s (12 atoms, 700 k-points) on 16 vCPUs (AMD EPYC), summing to 72 s.", "Our DFT code, r²SCAN relaxation (12 atoms, 240 k-points, spin-polarised, 5 steps): 25 s on 16 vCPUs (AMD EPYC).", "Our DFT code, r²SCAN single point with band energies (12 atoms, 288 k-points, bands at 414 k-points): 16 s on 16 vCPUs (AMD EPYC).", "Our DFT code, r²SCAN single point with density of states (12 atoms, 135 k-points, 1,080-point k-mesh for the density of states): 14 s on 16 vCPUs (AMD EPYC).", "Our DFT code, r²SCAN+SOC single point with density of states (12 atoms, 135 k-points, 1,080-point k-mesh for the density of states): 37 s on 16 vCPUs (AMD EPYC).", "Together these used 62 vCPU-minutes."]}}